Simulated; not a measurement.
{"formula": "ZnInAlO4", "space_group": "Cmcm", "property": "point defect", "of": {"defect": "In on Zn's site"}, "method": {"name": "r²SCAN supercell at one k-point, searched from several starting structures in PBEsol, corrected for its size, and set against HSE06's band edges", "program": "VASP 6.6.1, with our DFT code for the band edges and the permittivity, and pydefect 0.10.1 for the correction", "known_error": "This sort of defect wasn't checked systematically, but donors' levels deeper than 0.1 eV were 0.4 eV from measured ones on average, and anion vacancies' 0.6 eV; formation energies were 0.5 eV off for Schottky and Frenkel pairs, nearly all in halides, and a like calculation of neutral oxygen vacancies was 0.8 eV off."}, "notes": ["Charges from +1 to −1 were calculated, in a supercell of 84 atoms whose images lie 9.7 Å apart. There, at one mean-value k-point, away from Γ, VASP relaxed ten defect structures with PBEsol, and then, with r²SCAN, the best at each charge that the defect held. A relaxation stops, often at its first step in the second functional, once it is predicted to gain under 4 meV more in the first or 8 meV in the second, and that gain is counted. One that runs out of steps may have up to 50 meV left. The size correction (after Kumagai and Oba) uses a static permittivity of 8.0 to 18.5 by axis.", "The remaining notes are on the crystal's structure and ground state.", "The gap of an oxide of Zn, Cd, In or tetravalent Sn in r²SCAN is often half the real one."], "caution": "Some of these results are doubtful; see the notes after them.", "values": {"host_band_gap_eV": 3.33, "stable_charges": [1, 0], "transition_levels": [{"charges": "+1/0", "above_valence_band_eV": 3.3, "below_conduction_band_eV": 0.03, "kind": "shallow donor"}], "formation_energy_with_fermi_level_at_valence_band_top_eV": {"+1": -2.12, "0": 1.18}, "formation_energy_with_fermi_level_in_mid_gap_eV": -0.45, "growth_for_these_energies": {"favours_the_defect": "most", "chemical_potentials_from_elements_at_0_K_eV": {"In": 0.0, "Zn": -0.19}, "in_equilibrium_with": ["the phases into which the crystal would decompose, in its place", "elemental In", "solid In₂O₃ from the Materials Project", "solid ZnO from the Materials Project"]}, "opposite_growth": {"chemical_potentials_from_elements_at_0_K_eV": {"In": -2.98, "Zn": -2.17}, "in_equilibrium_with": ["the phases into which the crystal would decompose, in its place", "O₂ gas at 1000 K and 1 bar", "solid In₂O₃ from the Materials Project", "solid ZnO from the Materials Project"], "adds_to_formation_energy_eV": 0.99}}, "structure": {"cell": {"a": 5.771, "b": 8.797, "c": 6.348}, "sites": [["Zn", "4c", 0, 0.3353, 0.25], ["In", "4a", 0, 0, 0], ["Al", "4c", 0, 0.6494, 0.25], ["O", "8f", 0, 0.2409, 0.5213], ["O", "8g", 0.2355, 0.5143, 0.25]], "relaxed_in": "r²SCAN", "starting_structure": "a calculated one from the Alexandria database"}, "ground_state": {"method": "r²SCAN", "program": "our DFT code", "energy_above_hull_meV_per_atom": 92, "magnetic_order": "none"}, "notes_on_the_results": {"notes": ["Aligned by the mean electrostatic potential, HSE06's valence-band top lies 0.87 eV below r²SCAN's, and its conduction-band bottom 0.22 eV above r²SCAN's, whose gap is 2.24 eV with the supercell's settings. Unless it is said below, a deep level stays put while those edges move, so its depth changes by that edge's shift.", "The level (+1/0) is shallow: no deeper state of its electron was found by a search that began in PBEsol, and a hydrogen-like model with a calculated band mass of 0.29 free-electron masses binds it by roughly 0.034 eV.", "At a charge of +1, it has 4 O at 1.99 to 2.14 Å, where Zn had 4 O at 1.91 to 2.08 Å.", "These energies put the crystal 92 meV per atom above its competing phases of other formulas, so it is taken as level with them, which narrows the chemical potentials' range or fixes them.", "At a charge of −1 the extra electrons spread widely from each of the search's usual starting structures that settled in PBEsol, whose conduction band lies too low. So four distorted starting structures were relaxed again at a k-point where that band lies 0.95 eV higher. None gave a settled structure with those electrons localised in the gap. A DX centre isn't ruled out.", "With the Fermi level at the valence-band top, the formation energy is 5.76 eV at a charge of −1. By these runs that charge is never stable, and in a larger cell the defect may not keep it.", "O₂ is taken as no richer than at 1000 K and 1 bar, and all else is at 0 K. With the Fermi level less than 2.12 eV above the valence-band top its energy is below zero, so it would form until it had pushed the Fermi level back. No growth is in equilibrium with so unstable a crystal. Its own atoms' chemical potentials are on average 0.09 eV higher than those that are used, and one element's may be many times that, which would shift the formation energies, but not the levels.", "Only the nearest neighbours are listed, so longer bonds may be left out. HSE06 often makes so wide a gap too narrow, by a few tenths of an eV or, in the widest, by over 2 eV, so levels may lie further from one edge or both than is given, and one just inside the true gap may be missed. The edges' error also passes into the formation energies of charged states, and of those with a shallow or localised carrier."]}, "run_times": {"this_property": ["Our DFT code, r²SCAN single point (14 atoms, 60 k-points): 17 s on 4 vCPUs (Intel Xeon).", "Our DFT code, HSE06 single point (14 atoms, 64 k-points): 25 s on 16 vCPUs (AMD EPYC).", "Our DFT code, r²SCAN single point with band energies (14 atoms, 180 k-points, bands at 4 k-points): 10 s on 4 vCPUs (Intel Xeon 6975P-C).", "Our DFT code, r²SCAN DFPT Γ-point phonons, permittivity and Born charges with their ground state (14 atoms, 90 k-points, further k-points of its own for the field's response): 3.3 min on 4 vCPUs (Intel Xeon Platinum 8375C).", "pydefect, finite-size charge corrections, 13 runs: 2 to 3 s each on 4 vCPUs, summing to 30 s.", "Its runs, timed or not, include those on the perfect crystal, and any on an element, but not those behind its hull of competing phases."]}}